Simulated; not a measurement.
{"series": "The Ti adatom on Al2Ti (space group Cmmm)", "what_changes": "the face", "about": "These values are gathered from the members' own records, and the series may have further members that aren't given here. A pair of members is compared in the methods that have both. The methods disagree on it if two put it in opposite orders, each by more than any stated margin, and it's otherwise too close to tell if one is within that margin. Signs are counted likewise. A percentage is null where the mean size is within the margin. Agreement between methods doesn't show that they're right.", "quantities": [{"quantity": "its migration barrier in the easiest direction, in eV", "methods_and_checks": ["Plane-wave DFT, on the structures of each member's meta-GGA, which began from a learned potential's search. PBEsol and RPBE are single points. A migration barrier is the highest saddle of the lowest route found on which the defect advances without end, over the lowest form that has the same atoms, which needn't lie on that route. The faces are bare and relaxed, and are ideal cuts unless a note says otherwise. A plane's energy here is the mean of an ideal cut's two sides, so a single face of another plane can be lower. This method missed its lab check. The main method differed from 11 measured barriers of a metal's own adatom, on faces of Al, Cu, Ir, Rh and W, by 22% on average (9 too high), and gave no value for 1 more. Our limit for passing is 20%. Vacancies, formation energies and compounds' faces are unchecked."], "members": [{"member": "(001)", "note": "Its cell has 75 sites. In r²SCAN the Ti adatom on (001) rests at 0 K as Ti on Al's site and Al adatom, which is 0.96 eV lower, and its barrier counts from there. The search found other magnetic states, lower by up to 0.17 eV in r²SCAN. Their energies are used, but their structures weren't relaxed again. r²SCAN tends to overstate metals' magnetism. In r²SCAN the Al adatom on (001) forms for under 0.15 eV, so in equilibrium this face wouldn't stay as it was cut.", "r²SCAN": 1.24, "PBEsol": 1.19, "RPBE": 1.1}, {"member": "(010)"}, {"member": "(110)"}]}, {"quantity": "its activation energy in the easiest direction, with its effective formation from the bulk at the exact composition, in eV", "methods_and_checks": ["Plane-wave DFT, on the structures of each member's meta-GGA, which began from a learned potential's search. PBEsol and RPBE are single points. A migration barrier is the highest saddle of the lowest route found on which the defect advances without end, over the lowest form that has the same atoms, which needn't lie on that route. The faces are bare and relaxed, and are ideal cuts unless a note says otherwise. A plane's energy here is the mean of an ideal cut's two sides, so a single face of another plane can be lower. This method missed its lab check. The main method differed from 11 measured barriers of a metal's own adatom, on faces of Al, Cu, Ir, Rh and W, by 22% on average (9 too high), and gave no value for 1 more. Our limit for passing is 20%. Vacancies, formation energies and compounds' faces are unchecked."], "members": [{"member": "(001)", "note": "Its cell has 75 sites. In r²SCAN the Ti adatom on (001) rests at 0 K as Ti on Al's site and Al adatom, which is 0.96 eV lower, and its barrier counts from there. The search found other magnetic states, lower by up to 0.17 eV in r²SCAN. Their energies are used, but their structures weren't relaxed again. r²SCAN tends to overstate metals' magnetism. In r²SCAN the Al adatom on (001) forms for under 0.15 eV, so in equilibrium this face wouldn't stay as it was cut.", "r²SCAN": 2.03, "PBEsol": 2.15, "RPBE": 1.78}, {"member": "(010)"}, {"member": "(110)"}]}]}